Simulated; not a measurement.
{"material": "amorphous CaTiO₃ on GaN", "family": "amorphous insulators on GaN and silicon carbide", "design": {"channel": "GaN", "host": "Ca", "guest": "Ti", "share": 0.5, "nitrogen": 0}, "what": "one cell of amorphous CaTiO₃", "formula": "Ca21Ti21O63", "method": "Quenched from the melt with the learned potential PET-MAD, which also gave the vibrations, and relaxed with its cell in r²SCAN (our DFT code). The gap with vibrations is from one snapshot, so its difference from the gap at rest is noisy. A gap is at Γ. It passes over one filled level for every 20 anions, and up to as many empty ones that are spread over fewer than ten atoms. The optical permittivity is from r²SCAN in VASP.", "check_against_measurements": {"summary": "Barriers for holes were compared with 18 photoemission values from three groups, mostly of simple oxides on GaN. A change of insulator within one group's values was 0.63 eV off, against 1.03 eV for predicting no change, but among the metal oxides alone it was hardly better than predicting no change. Barriers for electrons failed the same check (1.6 eV off, no better than no change), and oxynitrides, the interface's own dipole and the other properties are unchecked.", "properties": {"barrier for holes": {"bar": "missed, with an error in a change of 0.63 eV, where 0.5 was allowed and predicting no change gives 1.03", "least_change_taken_as_resolved": "0.65 eV"}}, "failed": {"barrier for electrons": "an error in a change of 1.63 eV, against a bar of 0.50 and 1.60 for predicting no change"}}, "known_limit": "Against 12 measured cases on GaN and SiC, ten of this method's conduction edges were within about 0.8 eV, as often high as low. MgO's was about 3 eV too low, and that of an oxide of Al and Ti 1.5 eV too high. So a change in the barrier for electrons between insulators was no better than predicting none.", "caveats": ["By our own rule, a cell is partly crystallised if its cations' strongest Bragg peak is over half a perfect crystal's. Glassy ones have 0.15 to 0.4 of it, and some lie between.", "The hybrid's gaps of these glasses can miss those of real films by about 2 eV either way. Silica's is 9.9 eV against a measured 8.9 (Afanas'ev and Stesmans, 2000), and MgO's barriers on GaN are 2.3 eV for holes and 0.1 for electrons, against a measured 1.2 and 2.8 (Supardan and colleagues, 2019)."], "quench_ps": 13.8, "partly_crystallised": false, "density_g_cm3": 3.248, "optical_permittivity_zz": 3.871, "gap_ev": {"r2scan": 3.93, "hse06": 5.173, "dielectric_dependent_pbe0": 6.014, "dielectric_dependent_pbe0_with_vibrations": 5.641}, "cations": {"Ca": {"anions_around": 6.381, "median_bond_angstrom": 2.377}, "Ti": {"anions_around": 4.905, "median_bond_angstrom": 1.89}}, "largest_force_left_ev_angstrom": 0.039, "structure_from_learned_potential": {"lattice_angstrom": [[11.49, 0.0, 0.0], [0.0, 11.49, 0.0], [0.0, 0.0, 11.49]], "sites_fractional": [["O", 0.2834, 0.2914, 0.1312], ["O", 0.0034, 0.5894, 0.2312], ["O", 0.9626, 0.671, 0.9936], ["O", 0.807, 0.4055, 0.1846], ["O", 0.7852, 0.1499, 0.0579], ["O", 0.1693, 0.2699, 0.6821], ["Ti", 0.8378, 0.0062, 0.1222], ["Ti", 0.3048, 0.9992, 0.4775], ["Ti", 0.9654, 0.9807, 0.8469], ["O", 0.3521, 0.3361, 0.3445], ["Ca", 0.0604, 0.4852, 0.6374], ["O", 0.9469, 0.3125, 0.6398], ["O", 0.7477, 0.984, 0.4204], ["Ti", 0.0441, 0.8328, 0.5807], ["Ti", 0.3408, 0.9853, 0.2004], ["O", 0.2461, 0.1362, 0.4216], ["Ca", 0.5282, 0.2306, 0.4496], ["Ti", 0.5971, 0.5181, 0.4387], ["O", 0.1758, 0.5205, 0.7997], ["O", 0.3636, 0.7127, 0.0532], ["Ca", 0.0021, 0.4623, 0.0511], ["Ca", 0.0099, 0.2449, 0.8156], ["Ca", 0.4517, 0.3805, 0.174], ["O", 0.6943, 0.9432, 0.1303], ["O", 0.1604, 0.9371, 0.5557], ["O", 0.2448, 0.8067, 0.8772], ["Ca", 0.0834, 0.2232, 0.5064], ["O", 0.9601, 0.0856, 0.4634], ["O", 0.451, 0.8746, 0.2109], ["O", 0.0948, 0.2848, 0.3067], ["Ca", 0.111, 0.6525, 0.3949], ["O", 0.7896, 0.6691, 0.1488], ["O", 0.1388, 0.3271, 0.9442], ["O", 0.8816, 0.5362, 0.732], ["Ti", 0.8244, 0.1128, 0.3931], ["O", 0.3997, 0.4407, 0.9315], ["Ca", 0.7894, 0.7964, 0.3529], ["O", 0.891, 0.3715, 0.9307], ["O", 0.3525, 0.9858, 0.0285], ["Ca", 0.5493, 0.3236, 0.8553], ["O", 0.9738, 0.8077, 0.441], ["O", 0.3711, 0.2081, 0.8257], ["O", 0.1709, 0.4759, 0.469], ["Ti", 0.9708, 0.7203, 0.1413], ["Ca", 0.51, 0.5982, 0.9678], ["Ca", 0.7175, 0.6411, 0.6935], ["Ca", 0.2274, 0.9523, 0.7463], ["O", 0.5903, 0.1178, 0.8619], ["O", 0.5564, 0.7557, 0.6657], ["O", 0.1007, 0.0593, 0.8705], ["Ti", 0.7241, 0.2605, 0.1514], ["O", 0.9016, 0.0883, 0.2461], ["Ca", 0.7282, 0.1369, 0.6822], ["Ti", 0.3245, 0.446, 0.4532], ["O", 0.6835, 0.1759, 0.2785], ["O", 0.4343, 0.1063, 0.2248], ["O", 0.425, 0.9369, 0.8113], ["O", 0.3748, 0.8435, 0.5363], ["O", 0.6711, 0.4855, 0.5726], ["O", 0.0106, 0.8631, 0.7423], ["O", 0.5919, 0.3971, 0.3458], ["O", 0.1008, 0.6914, 0.6034], ["Ti", 0.3748, 0.8469, 0.9505], ["Ca", 0.0878, 0.6925, 0.8349], ["O", 0.5408, 0.7934, 0.9318], ["O", 0.5947, 0.9788, 0.6697], ["O", 0.7367, 0.8147, 0.803], ["O", 0.2719, 0.6226, 0.2777], ["Ti", 0.2329, 0.2259, 0.2642], ["O", 0.4407, 0.5638, 0.4477], ["Ca", 0.5864, 0.987, 0.3005], ["Ti", 0.4834, 0.0877, 0.7523], ["O", 0.3288, 0.0828, 0.6397], ["Ti", 0.7992, 0.4432, 0.8299], ["O", 0.5884, 0.8135, 0.4213], ["O", 0.702, 0.6089, 0.3554], ["O", 0.184, 0.5437, 0.0406], ["Ti", 0.3179, 0.2401, 0.6754], ["Ti", 0.8145, 0.3727, 0.5778], ["O", 0.8987, 0.4687, 0.4865], ["O", 0.5751, 0.5424, 0.1411], ["Ca", 0.7482, 0.7875, 0.9952], ["O", 0.6704, 0.5313, 0.8683], ["Ti", 0.2362, 0.6644, 0.1326], ["O", 0.7623, 0.2378, 0.4994], ["O", 0.7343, 0.3296, 0.7398], ["O", 0.5913, 0.282, 0.0701], ["O", 0.1928, 0.0816, 0.1888], ["O", 0.5286, 0.203, 0.6529], ["Ca", 0.4072, 0.7473, 0.3526], ["Ca", 0.0597, 0.9754, 0.313], ["Ti", 0.2387, 0.4462, 0.9211], ["Ca", 0.9598, 0.4188, 0.3192], ["O", 0.127, 0.7779, 0.1524], ["Ca", 0.2318, 0.1564, 0.9971], ["Ti", 0.7132, 0.5459, 0.2061], ["O", 0.9114, 0.8605, 0.2025], ["O", 0.2667, 0.9169, 0.3408], ["O", 0.4734, 0.0265, 0.4625], ["Ti", 0.5236, 0.8834, 0.5431], ["Ca", 0.5585, 0.0778, 0.0476], ["O", 0.8851, 0.0886, 0.7793], ["Ti", 0.5873, 0.8524, 0.7823], ["O", 0.8937, 0.9368, 0.985], ["O", 0.3721, 0.3594, 0.5772]]}, "structure_after_r2scan": {"lattice_angstrom": [[10.95, -0.089, 0.528], [-0.089, 11.227, 0.176], [0.528, 0.176, 11.901]], "sites_fractional": [["O", 0.2377, 0.2855, 0.1209], ["O", 0.974, 0.5686, 0.2426], ["O", 0.9432, 0.5748, 0.0029], ["O", 0.7921, 0.4084, 0.169], ["O", 0.8991, 0.1384, 0.0722], ["O", 0.1468, 0.2945, 0.6783], ["Ti", 0.8636, 0.9772, 0.123], ["Ti", 0.2991, 0.0291, 0.4748], ["Ti", 0.9731, 0.9544, 0.845], ["O", 0.3254, 0.3466, 0.3086], ["Ca", 0.1126, 0.5018, 0.6642], ["O", 0.8961, 0.2635, 0.6595], ["O", 0.7037, 0.0262, 0.4502], ["Ti", 0.0529, 0.8143, 0.5908], ["Ti", 0.3343, 0.9953, 0.1986], ["O", 0.2104, 0.1538, 0.4206], ["Ca", 0.5676, 0.2429, 0.4714], ["Ti", 0.595, 0.5421, 0.441], ["O", 0.2322, 0.5154, 0.814], ["O", 0.3543, 0.7223, 0.0572], ["Ca", 0.0252, 0.4, 0.0944], ["Ca", 0.9861, 0.2322, 0.8246], ["Ca", 0.4442, 0.3322, 0.1411], ["O", 0.704, 0.9618, 0.1091], ["O", 0.1461, 0.9477, 0.5543], ["O", 0.2551, 0.7991, 0.865], ["Ca", 0.049, 0.2672, 0.5108], ["O", 0.9406, 0.0983, 0.4744], ["O", 0.4523, 0.8881, 0.2047], ["O", 0.04, 0.3014, 0.2947], ["Ca", 0.0657, 0.6118, 0.4097], ["O", 0.7542, 0.6559, 0.1206], ["O", 0.1327, 0.3105, 0.9348], ["O", 0.9535, 0.5677, 0.7802], ["Ti", 0.8194, 0.1235, 0.3822], ["O", 0.4292, 0.4154, 0.953], ["Ca", 0.79, 0.8152, 0.3687], ["O", 0.8546, 0.3489, 0.9553], ["O", 0.3273, 0.9853, 0.0353], ["Ca", 0.6051, 0.33, 0.8598], ["O", 0.9526, 0.7985, 0.4758], ["O", 0.3864, 0.2453, 0.7921], ["O", 0.1755, 0.4557, 0.4782], ["Ti", 0.9352, 0.6739, 0.1362], ["Ca", 0.5043, 0.5989, 0.984], ["Ca", 0.7372, 0.6339, 0.7003], ["Ca", 0.2487, 0.937, 0.7262], ["O", 0.5985, 0.1274, 0.8575], ["O", 0.5748, 0.7676, 0.6452], ["O", 0.107, 0.0463, 0.8562], ["Ti", 0.7707, 0.2547, 0.1061], ["O", 0.8847, 0.0111, 0.2778], ["Ca", 0.7865, 0.0935, 0.635], ["Ti", 0.3301, 0.4378, 0.4298], ["O", 0.7305, 0.1899, 0.2539], ["O", 0.4354, 0.1224, 0.1952], ["O", 0.4297, 0.9631, 0.8155], ["O", 0.3744, 0.8783, 0.5515], ["O", 0.6653, 0.5033, 0.5655], ["O", 0.0302, 0.8326, 0.7493], ["O", 0.6032, 0.4148, 0.3558], ["O", 0.1391, 0.686, 0.5726], ["Ti", 0.3676, 0.8537, 0.9442], ["Ca", 0.0987, 0.6673, 0.8858], ["O", 0.5344, 0.7986, 0.9154], ["O", 0.5949, 0.996, 0.6558], ["O", 0.7436, 0.8324, 0.7835], ["O", 0.2289, 0.6567, 0.2813], ["Ti", 0.1909, 0.2371, 0.2638], ["O", 0.4276, 0.5771, 0.4344], ["Ca", 0.59, 0.0122, 0.2804], ["Ti", 0.5065, 0.1217, 0.7453], ["O", 0.3311, 0.1049, 0.6293], ["Ti", 0.8472, 0.5043, 0.8929], ["O", 0.5805, 0.8315, 0.4039], ["O", 0.7128, 0.6179, 0.342], ["O", 0.2008, 0.5159, 0.0482], ["Ti", 0.3046, 0.2579, 0.6654], ["Ti", 0.7986, 0.3756, 0.6083], ["O", 0.9196, 0.465, 0.5256], ["O", 0.5381, 0.5184, 0.1508], ["Ca", 0.7315, 0.7872, 0.9739], ["O", 0.7055, 0.5916, 0.9017], ["Ti", 0.2201, 0.6529, 0.1314], ["O", 0.7771, 0.2709, 0.4703], ["O", 0.7564, 0.4336, 0.7527], ["O", 0.6259, 0.2463, 0.051], ["O", 0.1673, 0.0782, 0.2102], ["O", 0.6071, 0.2295, 0.6577], ["Ca", 0.3828, 0.763, 0.3601], ["Ca", 0.0626, 0.9795, 0.3665], ["Ti", 0.2614, 0.4185, 0.9281], ["Ca", 0.8579, 0.4126, 0.3477], ["O", 0.0952, 0.7347, 0.0805], ["Ca", 0.1706, 0.1268, 0.0181], ["Ti", 0.6815, 0.5339, 0.2031], ["O", 0.896, 0.8168, 0.1981], ["O", 0.2714, 0.9354, 0.3509], ["O", 0.4693, 0.0577, 0.4424], ["Ti", 0.5333, 0.9139, 0.5268], ["Ca", 0.5481, 0.0553, 0.026], ["O", 0.8763, 0.0594, 0.7932], ["Ti", 0.5883, 0.8618, 0.761], ["O", 0.9142, 0.8931, 0.9869], ["O", 0.389, 0.3439, 0.5443]]}, "run_times": ["r²SCAN and HSE06 on the channel's crystal in our DFT code (4 atoms): 11 s on 16 vCPUs (Intel Xeon).", "melt, quench and vibrations of the glass with PET-MAD, 6 runs (105 atoms): 1,193 to 3,010 s each on 4 vCPUs (AMD EPYC, Intel Xeon).", "r²SCAN relaxation of the glass in our DFT code, 6 runs (105 atoms): 126 to 550 s each on 16 vCPUs (AMD EPYC, Intel Xeon).", "levels of the glass in our DFT code, once with HSE06 and twice with dielectric-dependent PBE0, 6 runs (105 atoms): 254 to 736 s each on 16 vCPUs (AMD EPYC, Intel Xeon).", "melt and quench of the insulator on the channel with PET-MAD, 10 runs (287 atoms): 1,494 to 7,200 s each on 16 vCPUs (AMD EPYC).", "r²SCAN relaxation of the stack in our DFT code, 10 runs (377 atoms): 520 to 1,186 s each on 16 vCPUs (AMD EPYC, Intel Xeon)."]}